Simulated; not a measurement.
{"series": "Ions by the loss of NH2 from Ru(NH2)X, in the gas", "what_changes": "the ligand X", "about": "These values are gathered from the members' own records, and the series may have further members that aren't given here. A pair of members is compared in the methods that have both. The methods disagree on it if two put it in opposite orders, each by more than any stated margin, and it's otherwise too close to tell if one is within that margin. Signs are counted likewise. A percentage is null where the mean size is within the margin. Agreement between methods doesn't show that they're right.", "quantities": [{"quantity": "the threshold at 0 K of dissociative attachment, with the electron on what is lost, in eV", "methods_and_checks": ["A threshold is the least energy that an electron has to bring for the parts at rest, with no barrier or resonance calculated, and a negative one means that the step gives out energy. Single points in PySCF, in a triple-zeta basis with diffuse functions (quadruple zeta for CCSD(T)), on ωB97X-D3(BJ) structures, with a shared spin–orbit shift and, unless the value is vertical, zero-point energy. A member may never have been made. Each ion has the lowest form that any start reached. Other isomers weren't searched for, and may lie lower. Thresholds of attachment aren't checked against measurements."], "members": [{"member": "e⁻ + Ru(MeCp)(NH2) → Ru(MeCp) + NH2⁻ (X = MeCp, methylcyclopentadienyl)", "ωB97M-V": 3.27, "PBE0-D3(BJ)": 3.38, "r²SCAN-D4": 3.48, "B2GP-PLYP-D3(BJ)": 3.42, "CCSD(T)": 3.44}, {"member": "e⁻ + RuF(NH2) → RuF + NH2⁻ (X = F)", "ωB97M-V": 2.53, "PBE0-D3(BJ)": 2.83, "r²SCAN-D4": 2.94, "B2GP-PLYP-D3(BJ)": 2.72, "CCSD(T)": 2.78}, {"member": "e⁻ + RuCl(NH2) → RuCl + NH2⁻ (X = Cl)", "ωB97M-V": 2.24, "PBE0-D3(BJ)": 2.52, "r²SCAN-D4": 2.65, "B2GP-PLYP-D3(BJ)": 2.4, "CCSD(T)": 2.47}, {"member": "e⁻ + Ru(NH2)2 → Ru(NH2) + NH2⁻ (X = NH2, amido)", "note": "The quintet of Ru(NH2)2 lies too close to its triplet to be sure of its spin.", "ωB97M-V": 2.42, "PBE0-D3(BJ)": 2.57, "r²SCAN-D4": 2.67, "B2GP-PLYP-D3(BJ)": 2.53, "CCSD(T)": 2.51}], "agreement": {"margin": 0.05, "all methods": {"on_each_member's_sign": {"agree": 4, "disagree": 0}, "on_each_pair's_order": {"agree": 5, "disagree": 0, "too_close_to_tell": 1}}, "PBE0-D3(BJ) against ωB97M-V": {"on_each_member's_sign": {"agree": 4, "disagree": 0}, "on_each_pair's_order": {"agree": 5, "disagree": 0, "too_close_to_tell": 1}, "mean_difference": 0.21, "mean_absolute_difference_as_percent_of_the_mean_size": 8.0, "mean_absolute_difference_in_changes_between_members_as_percent_of_their_mean_size": 21.9}, "r²SCAN-D4 against ωB97M-V": {"on_each_member's_sign": {"agree": 4, "disagree": 0}, "on_each_pair's_order": {"agree": 5, "disagree": 0, "too_close_to_tell": 1}, "mean_difference": 0.32, "mean_absolute_difference_as_percent_of_the_mean_size": 12.2, "mean_absolute_difference_in_changes_between_members_as_percent_of_their_mean_size": 23.8}, "B2GP-PLYP-D3(BJ) against ωB97M-V": {"on_each_member's_sign": {"agree": 4, "disagree": 0}, "on_each_pair's_order": {"agree": 6, "disagree": 0}, "mean_difference": 0.152, "mean_absolute_difference_as_percent_of_the_mean_size": 5.8, "mean_absolute_difference_in_changes_between_members_as_percent_of_their_mean_size": 7.8}, "CCSD(T) against ωB97M-V": {"on_each_member's_sign": {"agree": 4, "disagree": 0}, "on_each_pair's_order": {"agree": 5, "disagree": 0, "too_close_to_tell": 1}, "mean_difference": 0.185, "mean_absolute_difference_as_percent_of_the_mean_size": 7.1, "mean_absolute_difference_in_changes_between_members_as_percent_of_their_mean_size": 16.9}}}, {"quantity": "the threshold at 0 K of dissociative ionisation, in eV", "methods_and_checks": ["A threshold is the least energy that an electron has to bring for the parts at rest, with no barrier or resonance calculated, and a negative one means that the step gives out energy. Single points in PySCF, in a triple-zeta basis with diffuse functions (quadruple zeta for CCSD(T)), on ωB97X-D3(BJ) structures, with a shared spin–orbit shift and, unless the value is vertical, zero-point energy. A member may never have been made. Each ion has the lowest form that any start reached. Other isomers weren't searched for, and may lie lower. The check that follows covers only the members that are marked as within it. On 16 measured thresholds of dissociative ionisation (of halomethanes, three hydrides and three carbonyls), ωB97M-V is off by a mean of 0.25 eV (2.1%), which passes the limit of 3% that was set beforehand, as do its trends."], "members": [{"member": "e⁻ + Ru(MeCp)(NH2) → Ru(MeCp)⁺ + NH2 + 2 e⁻ (X = MeCp, methylcyclopentadienyl)", "ωB97M-V": 9.5, "PBE0-D3(BJ)": 9.46, "r²SCAN-D4": 9.55, "B2GP-PLYP-D3(BJ)": 9.48, "CCSD(T)": 9.65}, {"member": "e⁻ + RuF(NH2) → RuF⁺ + NH2 + 2 e⁻ (X = F)", "ωB97M-V": 11.52, "PBE0-D3(BJ)": 11.58, "r²SCAN-D4": 11.63, "B2GP-PLYP-D3(BJ)": 11.57, "CCSD(T)": 11.64}, {"member": "e⁻ + RuCl(NH2) → RuCl⁺ + NH2 + 2 e⁻ (X = Cl)", "ωB97M-V": 11.21, "PBE0-D3(BJ)": 11.21, "r²SCAN-D4": 11.24, "B2GP-PLYP-D3(BJ)": 11.23, "CCSD(T)": 11.31}, {"member": "e⁻ + Ru(NH2)2 → Ru(NH2)⁺ + NH2 + 2 e⁻ (X = NH2, amido)", "note": "The quintet of Ru(NH2)2 lies too close to its triplet to be sure of its spin.", "ωB97M-V": 10.39, "PBE0-D3(BJ)": 10.36, "r²SCAN-D4": 10.46, "B2GP-PLYP-D3(BJ)": 10.42, "CCSD(T)": 10.5}], "agreement": {"margin": 0.05, "all methods": {"on_each_member's_sign": {"agree": 4, "disagree": 0}, "on_each_pair's_order": {"agree": 6, "disagree": 0}}, "PBE0-D3(BJ) against ωB97M-V": {"on_each_member's_sign": {"agree": 4, "disagree": 0}, "on_each_pair's_order": {"agree": 6, "disagree": 0}, "mean_difference": -0.0025, "mean_absolute_difference_as_percent_of_the_mean_size": 0.3, "mean_absolute_difference_in_changes_between_members_as_percent_of_their_mean_size": 4.8}, "r²SCAN-D4 against ωB97M-V": {"on_each_member's_sign": {"agree": 4, "disagree": 0}, "on_each_pair's_order": {"agree": 6, "disagree": 0}, "mean_difference": 0.065, "mean_absolute_difference_as_percent_of_the_mean_size": 0.6, "mean_absolute_difference_in_changes_between_members_as_percent_of_their_mean_size": 3.8}, "B2GP-PLYP-D3(BJ) against ωB97M-V": {"on_each_member's_sign": {"agree": 4, "disagree": 0}, "on_each_pair's_order": {"agree": 6, "disagree": 0}, "mean_difference": 0.02, "mean_absolute_difference_as_percent_of_the_mean_size": 0.3, "mean_absolute_difference_in_changes_between_members_as_percent_of_their_mean_size": 3.2}, "CCSD(T) against ωB97M-V": {"on_each_member's_sign": {"agree": 4, "disagree": 0}, "on_each_pair's_order": {"agree": 6, "disagree": 0}, "mean_difference": 0.12, "mean_absolute_difference_as_percent_of_the_mean_size": 1.1, "mean_absolute_difference_in_changes_between_members_as_percent_of_their_mean_size": 2.3}}}, {"quantity": "the threshold at 0 K of dissociative attachment, with the electron on what remains, in eV", "methods_and_checks": ["A threshold is the least energy that an electron has to bring for the parts at rest, with no barrier or resonance calculated, and a negative one means that the step gives out energy. Single points in PySCF, in a triple-zeta basis with diffuse functions (quadruple zeta for CCSD(T)), on ωB97X-D3(BJ) structures, with a shared spin–orbit shift and, unless the value is vertical, zero-point energy. A member may never have been made. Each ion has the lowest form that any start reached. Other isomers weren't searched for, and may lie lower. Thresholds of attachment aren't checked against measurements."], "members": [{"member": "e⁻ + Ru(MeCp)(NH2) → Ru(MeCp)⁻ + NH2 (X = MeCp, methylcyclopentadienyl)", "note": "The methods disagree on the spin of Ru(MeCp)⁻: the quintet is lower in ωB97M-V, by up to 0.05 eV. The relaxed Ru(MeCp)⁻ is taken as the triplet in every method.", "ωB97M-V": 3.58, "PBE0-D3(BJ)": 3.42, "r²SCAN-D4": 3.37, "B2GP-PLYP-D3(BJ)": 3.57, "CCSD(T)": 3.53}, {"member": "e⁻ + RuF(NH2) → RuF⁻ + NH2 (X = F)", "ωB97M-V": 2.07, "PBE0-D3(BJ)": 2.12, "r²SCAN-D4": 2.02, "B2GP-PLYP-D3(BJ)": 2.04, "CCSD(T)": 1.94}, {"member": "e⁻ + RuCl(NH2) → RuCl⁻ + NH2 (X = Cl)", "ωB97M-V": 1.67, "PBE0-D3(BJ)": 1.73, "r²SCAN-D4": 1.68, "B2GP-PLYP-D3(BJ)": 1.65, "CCSD(T)": 1.62}, {"member": "e⁻ + Ru(NH2)2 → Ru(NH2)⁻ + NH2 (X = NH2, amido)", "note": "The methods disagree on the spin of Ru(NH2)⁻: the quintet is lower in B2GP-PLYP-D3(BJ), by up to 0.04 eV. The relaxed Ru(NH2)⁻ is taken as the triplet in every method. The quintet of Ru(NH2)2 lies too close to its triplet to be sure of its spin. Its own record has more doubts.", "ωB97M-V": 2.35, "PBE0-D3(BJ)": 2.4, "r²SCAN-D4": 2.37, "B2GP-PLYP-D3(BJ)": 2.48, "CCSD(T)": 2.32}], "agreement": {"margin": 0.05, "all methods": {"on_each_member's_sign": {"agree": 4, "disagree": 0}, "on_each_pair's_order": {"agree": 6, "disagree": 0}}, "PBE0-D3(BJ) against ωB97M-V": {"on_each_member's_sign": {"agree": 4, "disagree": 0}, "on_each_pair's_order": {"agree": 6, "disagree": 0}, "mean_difference": 0.0, "mean_absolute_difference_as_percent_of_the_mean_size": 3.3, "mean_absolute_difference_in_changes_between_members_as_percent_of_their_mean_size": 11.0}, "r²SCAN-D4 against ωB97M-V": {"on_each_member's_sign": {"agree": 4, "disagree": 0}, "on_each_pair's_order": {"agree": 6, "disagree": 0}, "mean_difference": -0.0575, "mean_absolute_difference_as_percent_of_the_mean_size": 3.0, "mean_absolute_difference_in_changes_between_members_as_percent_of_their_mean_size": 12.5}, "B2GP-PLYP-D3(BJ) against ωB97M-V": {"on_each_member's_sign": {"agree": 4, "disagree": 0}, "on_each_pair's_order": {"agree": 6, "disagree": 0}, "mean_difference": 0.0175, "mean_absolute_difference_as_percent_of_the_mean_size": 2.0, "mean_absolute_difference_in_changes_between_members_as_percent_of_their_mean_size": 8.2}, "CCSD(T) against ωB97M-V": {"on_each_member's_sign": {"agree": 4, "disagree": 0}, "on_each_pair's_order": {"agree": 6, "disagree": 0}, "mean_difference": -0.065, "mean_absolute_difference_as_percent_of_the_mean_size": 2.7, "mean_absolute_difference_in_changes_between_members_as_percent_of_their_mean_size": 5.0}}}]}